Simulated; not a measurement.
{"formula": "TlAgNpBr6", "space_group": "P-31c", "property": "magnetic ground state among collinear orders", "method": {"name": "r²SCAN+U (U = 1 eV on Np)", "program": "dft", "known_error": "Our tests don't give its error for the magnetic order of a compound of Np or Pu, and it can choose the wrong order, or give one to a crystal that really has none."}, "notes": ["The moments are spins alone, and a site's is that within a sphere whose radius is about 0.4 of its atom's shortest bond.", "The values with spin–orbit coupling rest on a further run, with no atom moved and the spins started along c. All the others leave it out. A small change in an actinide's spin doesn't show that the coupling matters little.", "The moments on neptunium are the spins alone, without the orbital moment, which opposes the spin and is usually as large or larger. The real moments on neptunium, and their order, may be quite different, or they may vanish."], "caution": "Some of these results are doubtful; see the notes after them.", "structure": {"cell": {"a": 7.226, "c": 14.606}, "sites": [["Tl", "2b", 0, 0, 0], ["Ag", "2c", "1/3", "2/3", 0.25], ["Np", "2d", "2/3", "1/3", 0.25], ["Br", "12i", 0.0106, 0.3653, 0.6386]], "relaxed_in": "r²SCAN+U (U = 1 eV on Np)", "starting_structure": "a calculated one from the Alexandria database"}, "values": {"magnetic_order": "ferromagnetic", "kind_of_order_is_decided_in_this_method": false, "net_moment_μB_per_formula_unit": 3.0, "magnetisation_T": 0.11, "site_moments_μB": {"Np": 3.01, "Br": -0.03}, "with_spin_orbit": {"sizes_of_spin_moments_μB": {"Np": 2.85}, "net_spin_moment_μB_per_formula_unit": 2.88}, "without_it_on_the_same_k_points": {"sizes_of_spin_moments_μB": {"Np": 3.01}, "net_spin_moment_μB_per_formula_unit": 3.0}, "list_of_orders": [{"order": "spins opposed in none of the Np–Np pairs at 7.23 Å and all at 8.41 Å", "energy_meV_per_magnetic_atom": 0.0}, {"order": "spins opposed in none of the Np–Np pairs at 7.23 Å and half at 8.41 Å", "energy_meV_per_magnetic_atom": 0.0}, {"order": "parallel spins", "energy_meV_per_magnetic_atom": 0}, {"order": "spins opposed in 2/3 of the Np–Np pairs at 7.23 Å and 1/3 at 8.41 Å", "energy_meV_per_magnetic_atom": 0.1}]}, "ground_state": {"method": "r²SCAN+U", "program": "dft", "energy_above_hull_meV_per_atom": 15}, "notes_on_the_results": {"notes": ["By their coarse meshes of k-points, the list's energies can be several meV off.", "The magnetic order is undecided, since the lowest states are too close to rank with confidence. One of them has opposed spins and no net moment, and the values are for another. The spins lie 7.2 Å or more apart and hardly couple, so they would be paramagnetic at all but the lowest temperatures.", "This is the lowest state found from six collinear starts. The list's distances and energies, per Np, are from rougher runs with fewer k-points, on the structure relaxed from parallel spins. With the full k-points, and relaxed only where that promised a gain, the best other state lies within 0.1 meV per Np of it. The list leaves out further states, from +0.1 up.", "The electrons with a U may settle in several states, and this is the lowest that a search found in this cell."]}}